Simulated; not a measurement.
{"formula": "SrCaTi2Ge2O10", "space_group": "P2_1", "property": "relaxed structure and formation energy", "method": {"name": "r²SCAN", "program": "dft", "known_error": "On oxides and halides in our tests, it missed measured formation enthalpies by 0.07 eV per atom and volumes by 1% on average. Its competing phases and elements may have used one too. Put on one zero, their energies agreed within 0.13 meV per atom in nine of ten, but about one magnetic run in fifty ended in another state."}, "notes": ["A learned potential took the relaxation's first steps, and DFT finished it. No distortion of lower symmetry was looked for, except any that an order of spins or orbitals brings, so the crystal may be unstable against one.", "The hull is built from a list of measured and predicted phases of these elements, in the same method. Most of those were relaxed by a learned potential and then loosely by DFT, which in a few left the potential's cell as it was.", "In our tests the cohesive energies of 22 transition metals missed by 0.4 eV per atom on average, and a compound carries its elements' errors in proportion.", "A label such as Ti1 counts that element's sites, in the structure's order.", "Our list of phases has no other structure of this formula, so none was compared.", "The relaxed crystal is itself among the listed phases, one from the Materials Project.", "In a wide-gap oxide of Ti, V, Nb, Ta, Mo or W, the gap in r²SCAN is typically 0 to 15% below the measured edge of absorption, by our tests."], "values": {"formation_energy_eV_per_atom": -2.861, "energy_above_hull_meV_per_atom": 0, "cohesive_energy_eV_per_atom": 5.95, "band_gap_eV": 3.32, "gap_is_direct": false, "least_direct_gap_eV": 3.44, "density_g_per_cm3": 4.41, "volume_Å3_per_atom": 12.44, "magnetic_order": "none", "dimensions_of_bonding": 3, "is_polar": true, "nearest_neighbours_Å": {"Ge–O": 1.75, "Ti–O": 1.8, "Ca–O": 2.32, "Sr–O": 2.43}, "neighbours": {"Sr": "9 O (7 at 2.43 to 2.68 and 2 at 3.20 to 3.30 Å) and 1 Ge at 3.20 Å [2 more O at 3.57 to 3.64 Å]", "Ca": "7 O at 2.32 to 2.54 Å", "Ti1 and Ti2": "6 O at 1.80 to 2.03 Å [TiO₆ octahedron, uneven bonds, angles 83 to 96°]", "Ge1 and Ge2": "4 O at 1.75 to 1.76 Å [GeO₄ tetrahedron, angles 101 to 114°]", "O1 and O10": "1 Ge at 1.75 to 1.76 Å, 1 Ti at 1.99 Å (Ge–O–Ti 142 to 147°) and 1 Sr at 2.54 to 2.56 Å", "O2 and O9": "1 Ge at 1.76 Å, 1 Ti at 1.99 to 2.00 Å (Ge–O–Ti 135 to 139°), 1 Ca at 2.48 to 2.50 Å and 1 Sr at 3.20 to 3.30 Å", "O3, O4, O7 and O8": "1 Ge at 1.75 to 1.76 Å, 1 Ti at 2.02 to 2.03 Å (Ge–O–Ti 124 to 127°), 1 Ca at 2.41 to 2.54 Å and 1 Sr at 2.54 to 2.68 Å", "O5": "2 Ti at 1.81 and 1.96 Å (143° apart) and 1 Ca at 2.32 Å", "O6": "2 Ti at 1.80 and 1.96 Å (148° apart) and 1 Sr at 2.43 Å"}, "shortest_distances_of_other_pairs_Å": {"Ca–Ge": 3.22, "Ti–Ge": 3.33, "Ca–Ti": 3.38, "Sr–Ti": 3.43, "Ti–Ti": 3.58, "Ge–Ge": 3.97}, "lowest_mixture_of_other_formulas": [{"formula": "CaTiGeO5", "space_group": "C2/c", "share_of_atoms": 0.5, "formation_energy_eV_per_atom": -2.863, "structure_is_from": "the Materials Project"}, {"formula": "SrTiGeO5", "space_group": "P2_1/c", "share_of_atoms": 0.5, "formation_energy_eV_per_atom": -2.858, "structure_is_from": "the Materials Project"}], "energy_above_that_mixture_meV_per_atom": 0}, "structure": {"cell": {"a": 6.735, "b": 8.977, "c": 7.19, "beta": 113.66}, "sites": [["Sr", "2a", 0.248, 0, 0.0056], ["Ca", "2a", 0.2493, 0.3458, 0.5018], ["Ti", "2a", 0.2441, 0.6729, 0.7568], ["Ti", "2a", 0.2561, 0.6686, 0.2636], ["Ge", "2a", 0.2511, 0.356, 0.001], ["Ge", "2a", 0.2507, 0.9876, 0.5023], ["O", "2a", 0.05, 0.2383, 0.8344], ["O", "2a", 0.0655, 0.1117, 0.3301], ["O", "2a", 0.1388, 0.8773, 0.6378], ["O", "2a", 0.1596, 0.4618, 0.1558], ["O", "2a", 0.25, 0.604, 0.5], ["O", "2a", 0.2499, 0.7288, 0.9998], ["O", "2a", 0.3424, 0.4627, 0.8467], ["O", "2a", 0.3625, 0.876, 0.3674], ["O", "2a", 0.4363, 0.1136, 0.6704], ["O", "2a", 0.4502, 0.2372, 0.167]], "relaxed_in": "r²SCAN", "before_relaxation": {"source": "a calculated one from the Materials Project", "space_group": "P2_1", "cell": {"a": 6.821, "b": 9.065, "c": 7.304, "beta": 114.04}, "sites": [["Sr", "2a", 0.2493, 0, 0.0072], ["Ca", "2a", 0.25, 0.3468, 0.5049], ["Ti", "2a", 0.2443, 0.6745, 0.7596], ["Ti", "2a", 0.2535, 0.6689, 0.2667], ["Ge", "2a", 0.2519, 0.3575, 0.0041], ["Ge", "2a", 0.2523, 0.9886, 0.5049], ["O", "2a", 0.0514, 0.2379, 0.8371], ["O", "2a", 0.0645, 0.1148, 0.3372], ["O", "2a", 0.1402, 0.8788, 0.6397], ["O", "2a", 0.1566, 0.4629, 0.1551], ["O", "2a", 0.2534, 0.6041, 0.5001], ["O", "2a", 0.2526, 0.7287, 0.9991], ["O", "2a", 0.3425, 0.4632, 0.8482], ["O", "2a", 0.3599, 0.8777, 0.3662], ["O", "2a", 0.4398, 0.1152, 0.6716], ["O", "2a", 0.4502, 0.2379, 0.1718]]}}, "notes_on_the_results": {"notes": ["Through its 9 O, Sr shares edges with 2 Ca, 4 Ti and 3 Ge, and corners with 2 Ca, 2 Ti and 2 Ge. Through its 7 O, Ca shares edges with 2 Sr, 4 Ti and 1 Ge, and corners with 2 Sr and 4 Ge. Through its 6 O, each Ti shares edges with 2 Sr and 2 Ca, and corners with 1 Sr, 2 Ti (Ti–O–Ti 143 to 148°) and 4 Ge. Through its 4 O, Ge1 shares an edge with 1 Sr, and corners with 2 Sr, 2 Ca and 4 Ti. Through its 4 O, Ge2 shares edges with 2 Sr and 1 Ca, and corners with 2 Ca and 4 Ti.", "The formation energy is relative to fcc Sr (ferromagnetic in r²SCAN, unlike the real metal; the moments lower that metal by about 8 meV per Sr atom), fcc Ca, ω-Ti (lower in r²SCAN than its usual form), diamond Ge and O₂ molecules.", "No moments survive from a start with parallel spins.", "The band gap is indirect, from a point near k = (0.42, 0, −0.38) to Γ. The least direct gap lies at Γ. Here k is in the reciprocal axes of the conventional cell."]}, "run_times": {"relaxation_and_ground_state": ["The learned potential PET-MAD, first guess at the structure, which DFT may not use (32 atoms): 13 s on 4 vCPUs (Intel Xeon).", "r²SCAN single point (32 atoms, 24 k-points, spin-polarised): 49 s on 4 vCPUs (Intel Xeon 6975P-C).", "r²SCAN relaxation (32 atoms, 24 k-points, 8 steps): 3.3 min on 4 vCPUs (AMD EPYC 7R43).", "r²SCAN relaxation (32 atoms, 120 k-points, 2 steps): 44 s on 16 vCPUs (Intel Xeon).", "r²SCAN single point with band energies (32 atoms, 24 k-points, bands at 71 k-points): 86 s on 16 vCPUs (AMD EPYC).", "r²SCAN single point with band energies, 2 runs (32 atoms, 24 k-points): 23 s (bands at 10 k-points) and 50 s (bands at 15 k-points) on 4 vCPUs.", "Together these used 57 vCPU-minutes."]}}